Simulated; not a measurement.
{"formula": "LuBi3O6", "space_group": "R-3", "property": "point defect", "of": {"defect": "Sn on Bi's site"}, "method": {"name": "r²SCAN supercell at one k-point, searched from several starting structures in PBEsol, relaxed in VASP, given its energies by single points in our DFT code, corrected for its size, and set against HSE06's band edges", "program": "VASP 6.6.1 for the supercells' structures, with our DFT code for their energies, our DFT code for the band edges and the permittivity, and pydefect 0.10.1 for the correction", "known_error": "Twenty donors' levels were 0.15 eV from measured ones on average, but the seven deeper than 0.1 eV were 0.4 off and the worst 1.4; formation energies were 0.5 eV off for Schottky and Frenkel pairs, nearly all in halides, and a like calculation of neutral oxygen vacancies was 0.8 eV off. All those tests but the oxygen vacancies' had VASP's energies for the supercells, and not our DFT code's. The cells weren't relaxed again in our DFT code, which would usually change the energies only slightly."}, "notes": ["Charges from +1 to −1 were calculated, in a supercell of 60 atoms whose images lie 10.3 Å apart. There, at one mean-value k-point, away from Γ, VASP relaxed nine defect structures with PBEsol, and then, with r²SCAN, the best at each charge that the defect held. A relaxation stops, often at its first step in the second functional, once it is predicted to gain under 4 meV more in the first or 8 meV in the second, and that gain is counted. One that runs out of steps may have up to 50 meV left. The size correction (after Kumagai and Oba) uses a static permittivity of 19 to 41 by axis.", "Only the nearest neighbours are listed, so longer bonds may be left out. In such a compound of Bi, HSE06's gap may be too wide as well as too narrow, and the levels' depths err with it. The edges' error also passes into the formation energies of charged states, and of those with a shallow or localised carrier.", "The remaining notes are on the crystal's structure and ground state.", "With spin–orbit coupling a gap in r²SCAN is usually too narrow, so it needn't be nearer the real one than the gap without."], "caution": "Some of these results are doubtful; see the notes after them.", "values": {"host_band_gap_eV": 3.45, "stable_charges": [1, -1], "transition_levels": [{"charges": "+1/-1", "above_valence_band_eV": 2.45, "below_conduction_band_eV": 1.0}], "formation_energy_with_fermi_level_at_valence_band_top_eV": {"+1": -1.66, "-1": 3.24}, "formation_energy_with_fermi_level_in_mid_gap_eV": 0.07, "growth_for_these_energies": {"favours_the_defect": "most", "chemical_potentials_from_elements_at_0_K_eV": {"Sn": -1.5, "Bi": 0.0}, "in_equilibrium_with": ["the phases into which the crystal would decompose, in its place", "elemental Bi", "solid Bi₂O₃ from the Materials Project", "solid Bi₂Sn₂O₇ from OQMD"]}}, "structure": {"cell": {"a": 10.336, "c": 10.951}, "sites": [["Lu", "3a", 0, 0, 0], ["Lu", "3b", 0, 0, 0.5], ["Bi", "18f", 0.0494, 0.257, 0.2058], ["O", "18f", 0.021, 0.1737, 0.869], ["O", "18f", 0.0526, 0.202, 0.3921]], "relaxed_in": "r²SCAN", "starting_structure": "a calculated one from the Materials Project"}, "ground_state": {"method": "r²SCAN", "program": "our DFT code", "energy_above_hull_meV_per_atom": 67, "magnetic_order": "none"}, "notes_on_the_results": {"notes": ["Aligned by the mean electrostatic potential, HSE06's valence-band top lies 0.50 eV below r²SCAN's, and its conduction-band bottom 0.21 eV above r²SCAN's, whose gap is 2.75 eV with the supercell's settings. These values leave out spin–orbit coupling, which narrows the ground state's gap by 0.25 eV. Unless it is said below, a deep level stays put while those edges move, so its depth changes by that edge's shift.", "The formation energies and levels are from single points in our DFT code with r²SCAN, at the same k-point, on the structures that VASP relaxed: the perfect cell's and the defect's at charges of +1, 0 and −1, and also as the trapped electron distorts it. The elements' energies are our DFT code's too, as the chemical potentials are. The structures, the spins and the orbitals that decide which states count are VASP's. So are r²SCAN's own gap and band edges above.", "The level (+1/−1) takes more than one electron at once (negative U), and there the charge 0 lies 0.20 eV higher with its electron self-trapped (and its self-interaction taken out).", "At a charge of −1, it has 3 O at 2.07 to 2.22 Å, where Bi had 4 O at 2.12 to 2.43 Å (of which 1 O is now 3.25 Å away), and one O atom has moved 0.7 Å away from the defect's site. At a charge of +1, it has 6 O at 2.02 to 2.20 Å, where Bi had 4 O at 2.12 to 2.43 Å, and lies 0.3 Å off the site, and 3 O atoms have moved 0.7 to 0.8 Å off their sites.", "These energies put the crystal 67 meV per atom above its competing phases of other formulas, so it is taken as level with them, which narrows the chemical potentials' range or fixes them.", "These further numbers aren't settled. The distortion that traps the electron costs 1.32 eV, so that its light would peak at 1.33 eV.", "With the Fermi level at the valence-band top, the formation energy is 0.99 eV at a charge of 0. By these runs that charge is never stable.", "O₂ is taken as no richer than at 1000 K and 1 bar, and all else is at 0 K. With the Fermi level less than 1.66 eV above the valence-band top, or less than 0.21 eV below the conduction-band bottom, its energy is below zero, so it would form until it had pushed the Fermi level back. No growth is in equilibrium with so unstable a crystal. Its own atoms' chemical potentials are on average 0.07 eV higher than those that are used, and one element's may be many times that, which would shift the formation energies, but not the levels.", "The remaining notes are on the crystal's structure and ground state.", "Without spin–orbit coupling, a wide gap in r²SCAN of an oxide of Bi is typically within about 10% of the measured edge of absorption."]}, "run_times": {"this_property": ["Our DFT code, r²SCAN single point, 6 runs: from 15 s (20 atoms, 54 k-points) to 44 s (60 atoms, 1 k-point, spin-polarised) on 4 vCPUs, summing to 2.6 min.", "Our DFT code, HSE06 single point with band energies (20 atoms, 54 k-points, bands at 1 k-point): 2.3 min on 16 vCPUs (AMD EPYC).", "Our DFT code, r²SCAN single point with band energies, 2 runs (20 atoms, 54 k-points): 6 s (bands at 4 k-points) and 19 s (bands at 13 k-points) on 4 vCPUs.", "Our DFT code, r²SCAN DFPT Γ-point phonons, permittivity and Born charges with their ground state (20 atoms, 54 k-points, further k-points of its own for the field's response): 3.7 min on 4 vCPUs (Intel Xeon 6975P-C).", "pydefect, finite-size charge corrections, 17 runs: 2 to 4 s each on 4 vCPUs, summing to 42 s.", "Its runs, timed or not, include those on the perfect crystal, and any on an element, but not those behind its hull of competing phases."]}}